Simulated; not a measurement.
{"material": "amorphous SiO₂/largely crystalline HfO₂ with an oxide layer of 50% Ta and 50% Zr, at 10.9×10¹⁴ cations/cm²", "family": "thinner and thicker dipole layers between amorphous silica and largely crystalline hafnia", "design": {"dopant": "Ta", "codopant": "Zr", "share": 50, "cations": 12}, "added_cations_1e14_per_cm2": {"Ta": 5.44, "Zr": 5.44}, "method": "Learned potentials made this structure. NEP89 quenched the two films, and PET-MAD relaxed them, and then, with every mass set to 25 u, melted the middle of the stack at 5000 K, held it at 3200 K for 4.5 ps, cooled it to 1400 K in 9 ps and then to 100 K, and relaxed it. r²SCAN at 500 eV (PAW, Γ point, dipole correction) then relaxed it for up to 12 steps, towards 0.12 eV/Å. Atoms tagged 0 stayed where the potentials put them, and those tagged 2 moved as one body. The undoped stacks' and crystalline oxides' values were calculated beforehand in the DFT code, with the same PAW files. A threshold shift is the vacuum step of a blank, which is the same stack with a layer of HfO₂, less this stack's. The blank's layer has as many cations as this one. What HSE06 adds to the blank is taken from a blank with eight. No cell was tested for whether bonds still join the silica to the hafnia.", "check_against_measurements": "At this dose the method failed its check. With La, Al and Y, mean shifts from the blank were 0.37 V off, where predicting no shift gives 0.29, though the three came out in the measured order. From the stack with no layer, which wasn't the check's zero, they were 0.20 V off. The measured values were interpolated or scaled from other doses, and the other elements and quantities are unchecked at this one. Measured with Ta alone, in other stacks: about +0.1 V from a cap of unknown dose (Sato et al., VLSI Symposium 2008). No measured shift was compared for Zr.", "limits": "There is no silicon channel, gate metal or fixed charge, and the layer was put at the interface by hand. The potentials have no explicit long-range electrostatics. PET-MAD's energies favour large dipoles more than r²SCAN's do, so it probably exaggerates differences between layers. The slab's free faces can set its gap. The melt's height is fixed by an assumed volume for each oxide, which the added thickness mostly repeats.", "note": "This is one small glass. Its step scatters from glass to glass by 0.6 to 1.2 V, depending on the layer, so only the mean of many is a prediction. A state's shares are as the DFT code divides it among the atoms, and another division would give other shares.", "zero_of_the_shifts": "The blank only adds HfO₂ to HfO₂, which should shift nothing, yet its vacuum step lies 0.41 ± 0.05 V from that of the stack with no layer, for an unknown cause. So the zero of these shifts is unsure by about that much, and those from the blank were mostly more negative than the measured ones. This layer's mean shift is negative from the blank and positive from the stack with no layer, so the calculation doesn't show which way it moves a threshold.", "threshold_shift_of_all_cells_V": {"mean": -0.177, "standard_error": 0.065, "cells": 128, "mean_from_the_stack_with_no_layer": 0.232}, "r2SCAN": {"vacuum_step_hafnia_less_silica_eV": -2.097, "slab_gap_eV": 3.898, "highest_filled_state_shares": {"O": 0.96, "Si": 0.0, "Hf": 0.03, "Zr": 0.01, "Ta": 0.01}, "lowest_empty_state_shares": {"O": 0.33, "Si": 0.0, "Hf": 0.01, "Zr": 0.39, "Ta": 0.26}, "threshold_shift_V": 0.265, "largest_force_left_eV_per_angstrom": 0.041, "dopants": {"Ta": {"effective_coordination_number": 4.97, "oxygen_bond_angstrom": 1.935, "share_of_its_oxygens_on_Si": 0.1, "share_of_its_oxygens_on_Hf": 0.52}, "Zr": {"effective_coordination_number": 5.11, "oxygen_bond_angstrom": 2.064, "share_of_its_oxygens_on_Si": 0.28, "share_of_its_oxygens_on_Hf": 0.28}}, "Si_O_Si_bridges": 43, "oxygens_on_one_Si": 10, "O_O_bonds": 0}, "structure_from_the_learned_potentials": {"cell_angstrom": [10.5, 10.5, 31.0], "elements": "O Si O Si O O O Si Si Si Si O O O O O O O Si O O O O O O O O Si Si O O O Si Si Si Si O O O O O Si O Si Si O O Si O O O Si Si Si O O Si O O O O O O O O O O Si Si O O Si O O O Hf Hf O O O O Hf Hf O O Hf O O O Hf Hf O Hf O O O O O O Hf Hf Hf O Hf Hf O O O O O O O O O Hf Hf Hf O O O O Hf Hf O O O Hf O O Hf O Hf Hf O Hf O O O O Hf O O O O O O O Zr O O O O Zr O O O Ta O Zr Ta Ta O O Ta O O Zr O Ta O O Zr O Ta O O O O O O O O Zr", "tags": "000111001000100001110011001000101100001100001110000111111100111110111110122111221122221221111121112222111211111111122221222222111121212122122222111111111111111111111111111111111111111", "positions_angstrom": [[5.39, 8.342, 5.843], [2.246, 3.444, 5.927], [2.34, 6.485, 7.911], [3.58, 9.156, 10.897], [9.172, 5.207, 10.712], [7.928, 9.162, 12.23], [1.194, 2.421, 5.209], [0.856, 8.887, 6.426], [7.886, 4.391, 10.125], [4.861, 2.137, 6.542], [2.404, 6.354, 6.282], [0.125, 1.775, 7.534], [9.664, 9.656, 10.37], [1.341, 10.381, 5.988], [5.27, 7.155, 8.159], [6.27, 3.005, 6.554], [5.158, 4.375, 8.402], [3.406, 2.999, 10.348], [2.527, 1.658, 10.807], [5.711, 4.518, 13.234], [3.773, 2.955, 5.634], [7.704, 4.504, 8.437], [0.77, 8.481, 14.765], [6.55, 6.902, 12.665], [3.962, 6.274, 5.913], [1.108, 8.76, 8.023], [2.473, 8.167, 10.139], [6.443, 4.4, 7.406], [5.823, 9.786, 6.457], [7.312, 9.922, 5.868], [7.404, 0.425, 10.191], [1.628, 7.661, 5.687], [5.752, 5.641, 12.037], [6.948, 1.736, 10.997], [0.986, 2.712, 8.514], [5.941, 8.342, 9.014], [6.418, 5.698, 6.414], [5.719, 9.681, 8.086], [3.327, 0.257, 10.569], [3.633, 9.226, 12.546], [4.353, 1.982, 8.093], [0.433, 1.247, 6.031], [5.031, 0.62, 5.983], [8.786, 10.09, 6.421], [9.498, 9.491, 11.965], [5.035, 8.637, 10.344], [7.754, 7.409, 18.307], [1.553, 7.498, 8.925], [9.752, 8.802, 6.158], [9.444, 0.815, 5.569], [1.853, 4.984, 5.592], [2.698, 5.589, 12.215], [0.203, 5.185, 10.19], [7.278, 8.177, 13.351], [9.989, 0.29, 12.818], [1.86, 1.778, 12.308], [10.146, 7.646, 13.942], [5.816, 2.465, 10.141], [0.121, 3.906, 9.162], [8.699, 10.322, 8.036], [7.517, 8.359, 9.376], [6.581, 5.13, 10.755], [0.626, 3.423, 14.907], [0.338, 6.637, 9.492], [1.357, 1.698, 9.704], [2.088, 3.343, 7.526], [1.464, 5.083, 11.237], [8.31, 9.808, 9.49], [4.636, 3.05, 9.262], [8.098, 2.914, 10.847], [6.417, 1.285, 12.46], [5.295, 6.881, 6.557], [2.325, 0.366, 18.35], [7.745, 0.506, 25.786], [7.417, 9.256, 23.973], [2.829, 6.135, 17.218], [7.296, 0.285, 19.562], [8.74, 7.52, 21.883], [10.186, 0.511, 25.736], [4.888, 9.262, 23.777], [0.11, 6.816, 19.673], [9.9, 5.826, 21.528], [1.054, 4.006, 24.262], [2.494, 4.005, 25.788], [4.935, 7.51, 25.735], [8.89, 5.756, 25.362], [0.795, 4.126, 21.922], [7.745, 4.006, 25.791], [2.167, 2.256, 23.974], [9.979, 2.206, 21.698], [2.368, 3.67, 20.523], [6.135, 4.065, 22.106], [7.07, 4.118, 20.206], [6.315, 1.038, 15.542], [2.495, 0.505, 25.788], [5.746, 3.617, 15.952], [8.835, 0.582, 21.31], [0.844, 0.437, 22.118], [7.417, 2.257, 23.975], [3.639, 5.755, 25.363], [3.64, 9.254, 25.362], [6.304, 4.007, 24.263], [1.103, 4.914, 16.93], [7.282, 7.425, 20.406], [9.864, 9.284, 21.603], [2.167, 9.256, 23.974], [3.309, 7.137, 15.66], [8.411, 5.68, 20.135], [6.758, 3.48, 18.188], [3.6, 3.902, 22.088], [2.706, 3.701, 18.459], [8.777, 3.723, 21.415], [6.064, 7.488, 22.17], [0.779, 7.469, 22.074], [4.518, 5.704, 21.68], [1.053, 0.506, 24.263], [8.891, 2.256, 25.364], [10.186, 4.011, 25.732], [10.14, 2.263, 23.778], [4.824, 3.543, 19.798], [7.745, 7.506, 25.788], [1.054, 7.506, 24.26], [8.89, 9.256, 25.362], [2.494, 7.504, 25.786], [10.138, 9.265, 23.776], [10.138, 5.765, 23.777], [4.85, 9.132, 21.726], [5.907, 5.885, 20.211], [8.352, 1.034, 17.891], [2.086, 7.645, 20.382], [2.167, 5.754, 23.974], [5.038, 2.329, 21.627], [6.304, 7.506, 24.262], [3.256, 1.679, 20.845], [6.304, 0.505, 24.262], [2.521, 7.641, 18.43], [7.417, 5.755, 23.976], [10.186, 7.511, 25.733], [3.569, 7.491, 21.842], [3.64, 2.255, 25.364], [4.889, 2.262, 23.78], [4.935, 4.01, 25.735], [4.935, 0.507, 25.734], [4.888, 5.765, 23.778], [4.643, 5.582, 17.839], [9.803, 6.614, 16.767], [3.857, 9.955, 15.338], [7.412, 2.437, 16.425], [5.698, 0.29, 18.283], [8.584, 4.051, 15.875], [8.703, 9.059, 19.836], [0.22, 2.236, 17.658], [5.411, 0.327, 13.955], [0.748, 9.365, 20.105], [6.766, 2.013, 20.433], [2.747, 5.662, 20.404], [4.413, 3.772, 14.407], [2.987, 4.431, 13.324], [0.555, 1.628, 13.802], [9.54, 7.732, 18.263], [1.903, 0.446, 20.176], [1.225, 0.96, 15.606], [3.861, 2.058, 16.994], [10.138, 5.018, 15.682], [6.165, 8.998, 14.14], [8.56, 7.833, 14.33], [2.739, 8.381, 14.257], [3.363, 4.288, 15.995], [4.775, 3.754, 17.818], [0.84, 2.152, 20.173], [10.046, 9.38, 17.402], [1.881, 2.897, 16.693], [9.123, 1.376, 15.376], [10.05, 0.71, 16.836], [10.336, 6.021, 14.108], [4.197, 5.86, 11.556], [2.299, 6.921, 12.997], [4.116, 2.022, 14.087], [3.208, 9.567, 20.61], [6.158, 9.159, 20.205], [5.663, 0.466, 22.182], [10.314, 8.16, 12.409], [4.084, 0.142, 17.223]]}, "structure_after_r2SCAN": {"cell_angstrom": [10.5, 10.5, 31.0], "elements": "O Si O Si O O O Si Si Si Si O O O O O O O Si O O O O O O O O Si Si O O O Si Si Si Si O O O O O Si O Si Si O O Si O O O Si Si Si O O Si O O O O O O O O O O Si Si O O Si O O O Hf Hf O O O O Hf Hf O O Hf O O O Hf Hf O Hf O O O O O O Hf Hf Hf O Hf Hf O O O O O O O O O Hf Hf Hf O O O O Hf Hf O O O Hf O O Hf O Hf Hf O Hf O O O O Hf O O O O O O O Zr O O O O Zr O O O Ta O Zr Ta Ta O O Ta O O Zr O Ta O O Zr O Ta O O O O O O O O Zr", "tags": "000111001000100001110011001000101100001100001110000111111100111110111110122111221122221221111121112222111211111111122221222222111121212122122222111111111111111111111111111111111111111", "positions_angstrom": [[5.39, 8.342, 5.843], [2.246, 3.444, 5.927], [2.34, 6.485, 7.911], [3.61, 9.121, 10.857], [9.188, 5.171, 10.723], [7.98, 8.789, 12.063], [1.194, 2.421, 5.209], [0.856, 8.887, 6.426], [7.938, 4.332, 10.092], [4.861, 2.137, 6.542], [2.404, 6.354, 6.282], [0.125, 1.775, 7.534], [9.735, 9.38, 10.243], [1.341, 10.381, 5.988], [5.27, 7.155, 8.159], [6.27, 3.005, 6.554], [5.158, 4.375, 8.402], [3.49, 2.938, 10.379], [2.581, 1.598, 10.748], [5.726, 4.235, 13.044], [3.773, 2.955, 5.634], [7.704, 4.504, 8.437], [0.721, 8.154, 14.61], [6.42, 6.7, 12.681], [3.962, 6.274, 5.913], [1.108, 8.76, 8.023], [2.494, 8.155, 10.124], [6.443, 4.4, 7.406], [5.823, 9.786, 6.457], [7.312, 9.922, 5.868], [7.542, 0.322, 10.241], [1.628, 7.661, 5.687], [5.74, 5.443, 11.946], [7.014, 1.654, 10.955], [0.986, 2.712, 8.514], [5.941, 8.342, 9.014], [6.418, 5.698, 6.414], [5.719, 9.681, 8.086], [3.39, 0.209, 10.504], [3.703, 9.192, 12.507], [4.353, 1.982, 8.093], [0.433, 1.247, 6.031], [5.031, 0.62, 5.983], [8.786, 10.09, 6.421], [9.555, 9.092, 11.813], [5.079, 8.608, 10.363], [7.996, 6.935, 18.039], [1.553, 7.498, 8.925], [9.752, 8.802, 6.158], [9.444, 0.815, 5.569], [1.853, 4.984, 5.592], [2.748, 5.42, 12.087], [0.207, 5.176, 10.173], [7.319, 7.908, 13.254], [10.07, -0.146, 12.686], [1.863, 1.615, 12.216], [10.164, 7.251, 13.779], [5.893, 2.359, 10.059], [0.121, 3.906, 9.162], [8.699, 10.322, 8.036], [7.522, 8.294, 9.304], [6.622, 5.046, 10.683], [0.663, 3.061, 14.732], [0.343, 6.635, 9.5], [1.41, 1.683, 9.662], [2.088, 3.343, 7.526], [1.495, 4.965, 11.143], [8.364, 9.7, 9.449], [4.689, 3.024, 9.259], [8.147, 2.849, 10.815], [6.454, 1.16, 12.403], [5.295, 6.881, 6.557], [2.606, -0.124, 18.059], [7.885, -0.027, 25.491], [7.557, 8.723, 23.678], [2.808, 5.709, 16.976], [7.452, -0.202, 19.369], [8.892, 6.995, 21.598], [10.326, -0.022, 25.44], [5.028, 8.729, 23.482], [0.24, 6.29, 19.458], [10.02, 5.296, 21.237], [1.194, 3.473, 23.967], [2.634, 3.472, 25.493], [5.075, 6.977, 25.44], [9.031, 5.223, 25.067], [0.946, 3.585, 21.671], [7.885, 3.473, 25.496], [2.308, 1.723, 23.679], [10.147, 1.684, 21.41], [2.51, 3.148, 20.281], [6.282, 3.561, 21.816], [7.21, 3.615, 19.928], [6.088, 0.644, 15.497], [2.635, -0.028, 25.493], [5.785, 3.273, 15.702], [8.971, 0.087, 21.062], [0.981, -0.1, 21.837], [7.557, 1.724, 23.68], [3.779, 5.222, 25.068], [3.78, 8.721, 25.067], [6.444, 3.474, 23.968], [1.104, 4.423, 16.78], [7.438, 6.905, 20.115], [10.028, 8.781, 21.333], [2.307, 8.723, 23.678], [3.238, 6.771, 15.442], [8.543, 5.159, 19.856], [6.816, 3.047, 17.922], [3.753, 3.371, 21.835], [2.773, 3.302, 18.228], [8.951, 3.201, 21.101], [6.227, 6.968, 21.879], [0.924, 6.979, 21.808], [4.669, 5.167, 21.388], [1.194, -0.027, 23.968], [9.031, 1.723, 25.068], [10.326, 3.478, 25.437], [10.28, 1.73, 23.483], [4.911, 3.083, 19.542], [7.886, 6.973, 25.492], [1.195, 6.973, 23.965], [9.03, 8.723, 25.067], [2.635, 6.971, 25.491], [10.279, 8.732, 23.481], [10.278, 5.232, 23.482], [5.009, 8.601, 21.428], [6.051, 5.383, 19.911], [8.407, 0.614, 17.649], [2.23, 7.123, 20.168], [2.307, 5.221, 23.678], [5.178, 1.806, 21.342], [6.444, 6.973, 23.967], [3.418, 1.156, 20.552], [6.444, -0.028, 23.966], [2.475, 7.173, 18.197], [7.557, 5.222, 23.681], [10.326, 6.978, 25.438], [3.746, 6.963, 21.578], [3.78, 1.722, 25.069], [5.03, 1.729, 23.484], [5.075, 3.477, 25.44], [5.076, -0.026, 25.439], [5.028, 5.232, 23.483], [4.651, 5.213, 17.593], [10.059, 6.283, 16.522], [3.894, 9.595, 15.108], [7.413, 2.026, 16.191], [5.849, -0.084, 18.168], [8.622, 3.69, 15.736], [8.855, 8.585, 19.597], [0.315, 1.729, 17.46], [5.32, 0.005, 13.677], [0.874, 8.86, 19.789], [6.915, 1.552, 20.177], [2.883, 5.148, 20.172], [4.43, 3.468, 14.201], [3.011, 4.266, 13.197], [0.508, 1.305, 13.613], [9.763, 7.329, 18.059], [2.084, -0.085, 19.829], [1.227, 0.562, 15.338], [3.911, 1.736, 16.768], [10.18, 4.625, 15.488], [6.331, 8.859, 14.053], [8.586, 7.445, 14.182], [2.689, 8.15, 14.172], [3.374, 3.921, 15.787], [4.816, 3.388, 17.578], [1.008, 1.613, 19.898], [10.172, 9.006, 17.176], [1.919, 2.474, 16.48], [9.088, 1.026, 15.134], [10.062, 0.292, 16.575], [10.4, 5.636, 13.906], [4.222, 5.658, 11.394], [2.389, 6.806, 12.784], [4.084, 1.731, 13.852], [3.331, 9.033, 20.382], [6.307, 8.624, 19.9], [5.842, -0.065, 21.867], [10.33, 7.737, 12.235], [4.415, -0.14, 16.89]]}, "run_times": ["melt and quench of 2 cells with the learned potential PET-MAD, 64 runs (183 atoms): 2,191 to 5,471 s each on 4 vCPUs (AMD EPYC, Intel Xeon).", "r²SCAN relaxation, 128 runs (183 atoms): 156 to 1,100 s each on 16 vCPUs (AMD EPYC, Intel Xeon).", "HSE06 single point, 4 runs (183 atoms): 549 to 808 s each on 16 vCPUs (AMD EPYC)."]}